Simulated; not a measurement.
{"material": "amorphous Al₀.₆Si₀.₄O₁.₇ on InAlAs₂", "family": "amorphous insulators on silicon, germanium and other cubic channels", "design": {"channel": "InAlAs2", "host": "Al", "guest": "Si", "share": 0.4, "nitrogen": 0}, "what": "one periodic stack of amorphous Al₀.₆Si₀.₄O₁.₇ and InAlAs₂(001), with two interfaces", "formula": "Al60In24As40O114Si24", "method": "A stack is periodic, with two abrupt interfaces on InAlAs₂(001), and has no native oxide, interlayer, hydrogen or fixed charge. Both of the channel's faces end in Al and In. The insulator has just enough extra anions to take the electrons of the faces' cut bonds. The channel is an unstrained, ordered cell of eight atoms, and not a random alloy. The insulator was melted and quenched between the faces by the learned potential PET-MAD, with every mass set to 25 u, under restraints that keep the channel whole, its back bonds free of anions, the anions apart and the film unpolarised. Then r²SCAN relaxed it for up to about eight steps at one k-point, with the channel's inner planes held, and lined up the two sides by the potentials at their atoms. The insulator's edges are medians over 6 cells of the glass alone, which PET-MAD quenched and r²SCAN relaxed. They are from PBE0 with 1/ε∞ of exact exchange, in one snapshot of PET-MAD's zero-point and 300 K vibrations. The channel's edges are HSE06's at r²SCAN's lattice, with the valence edge raised as spin–orbit coupling raises r²SCAN's. The code is our DFT code, but for the channel's lattice and spin–orbit shift and the glass's ε∞, which are VASP's.", "check_against_measurements": {"summary": "This method failed its check, against internal photoemission from one group on 12 channels and photoemission from seven groups on silicon. Between channels, a change in the insulator's conduction edge over the channel's valence edge was 0.68 eV off (root mean square), where 0.5 was allowed and predicting no change gives 0.70. A change of insulator was 0.69 eV off for electrons, against 0.64, and 0.87 for holes, against 0.92. Without silica, both were about twice as far off as predicting no change. Against internal photoemission, the conduction edges of insulators other than silica lay 0.5 eV too low on silicon, on average, and 0.5 eV too high on germanium. Barriers for holes were 0.7 eV too high on average, and Al₂O₃'s and HfO₂'s on silicon 0.9 to 2.3 eV too high. Nine of the alloy channels weren't compared, SiGe among them. The channel's gap, which the barrier for electrons subtracts, is unchecked, as are the density, the permittivity and the bonds.", "properties": {}}, "caveats": ["The potential feels no long-range field, and it sets where the ions near the interface end up, and so the interface's dipole. Melting eight pairs again in r²SCAN moved their mean barriers by up to 0.7 eV, and the standard errors leave that out.", "A stack has a gap if r²SCAN gives it over 0.3 eV at its one k-point. The others are averaged in, and the mean is unsound if they are the majority.", "By our own rule, a cell is partly crystallised if its cations' strongest Bragg peak is over half a perfect crystal's. Glassy ones have 0.15 to 0.4 of it, and some lie between.", "The hybrid's gaps of these glasses can miss those of real films by about 2 eV either way. Silica's is 9.9 eV against a measured 8.9 (Afanas'ev and Stesmans, 2000)."], "against_photoemission": "This very pair wasn't compared. In the check's Al₂O₃ on InAlAs₂, the insulator's conduction edge over the channel's valence edge is 0.50 eV below one group's measured value, and the barrier for holes is 1.56 eV above what follows from that group's gap of the insulator. This design may miss by another amount.", "this_stack": {"electron_barrier_ev": 2.853, "hole_barrier_ev": 3.925, "r2scan_gap_at_one_k_point_ev": 1.236}, "mean_of_all_stacks": {"electron_barrier_ev": 2.585, "hole_barrier_ev": 4.193, "percent_with_a_gap": 100.0}, "partly_crystallised": false, "strongest_bragg_peak_of_the_cations": 0.157, "mean_atom_of_the_channel_faces": {"bonds_to_insulator_anions": 2.125, "bonds_to_insulator_cations": 0.375, "bonds_along_the_face": 0.0, "share_with_under_four_bonds": 0.062}, "largest_force_left_ev_angstrom": 0.054, "quench_ps": 13.8, "structure_from_learned_potential": {"lattice_angstrom": [[11.771, 0.0, 0.0], [0.0, 11.771, 0.0], [0.0, 0.0, 33.523]], "sites_fractional": [["Al", 0.019, 0.0452, 0.4376], ["In", 0.2523, 0.2567, 0.4169], ["Al", 0.0217, 0.4965, 0.4496], ["In", 0.2066, 0.7357, 0.4395], ["Al", 0.5061, 0.9949, 0.4326], ["In", 0.8015, 0.2939, 0.4477], ["Al", 0.4864, 0.5113, 0.4366], ["In", 0.6898, 0.6978, 0.4342], ["As", 0.1072, 0.3953, 0.3906], ["As", 0.3963, 0.1211, 0.3871], ["As", 0.0992, 0.8826, 0.3962], ["As", 0.3725, 0.6397, 0.395], ["As", 0.6241, 0.3819, 0.4012], ["As", 0.8814, 0.1425, 0.3954], ["As", 0.614, 0.8635, 0.3908], ["As", 0.8892, 0.6239, 0.404], ["Al", 0.9997, 0.2541, 0.3504], ["In", 0.2465, 0.9947, 0.3507], ["Al", 0.9923, 0.7503, 0.353], ["In", 0.2544, 0.5074, 0.3491], ["Al", 0.5118, 0.2573, 0.3513], ["In", 0.7537, 0.0042, 0.3529], ["Al", 0.4942, 0.7478, 0.349], ["In", 0.7545, 0.5012, 0.3533], ["As", 0.1142, 0.125, 0.3072], ["As", 0.3858, 0.375, 0.3072], ["As", 0.1142, 0.625, 0.3072], ["As", 0.3858, 0.875, 0.3072], ["As", 0.6142, 0.125, 0.3072], ["As", 0.8858, 0.375, 0.3072], ["As", 0.6142, 0.625, 0.3072], ["As", 0.8858, 0.875, 0.3072], ["Al", 0.0, 0.0, 0.2634], ["In", 0.25, 0.25, 0.2634], ["Al", 0.0, 0.5, 0.2634], ["In", 0.25, 0.75, 0.2634], ["Al", 0.5, 0.0, 0.2634], ["In", 0.75, 0.25, 0.2634], ["Al", 0.5, 0.5, 0.2634], ["In", 0.75, 0.75, 0.2634], ["As", 0.1142, 0.375, 0.2195], ["As", 0.3858, 0.125, 0.2195], ["As", 0.1142, 0.875, 0.2195], ["As", 0.3858, 0.625, 0.2195], ["As", 0.6142, 0.375, 0.2195], ["As", 0.8858, 0.125, 0.2195], ["As", 0.6142, 0.875, 0.2195], ["As", 0.8858, 0.625, 0.2195], ["Al", 0.0, 0.25, 0.1756], ["In", 0.25, 0.0, 0.1756], ["Al", 0.0, 0.75, 0.1756], ["In", 0.25, 0.5, 0.1756], ["Al", 0.5, 0.25, 0.1756], ["In", 0.75, 0.0, 0.1756], ["Al", 0.5, 0.75, 0.1756], ["In", 0.75, 0.5, 0.1756], ["As", 0.1142, 0.125, 0.1317], ["As", 0.3858, 0.375, 0.1317], ["As", 0.1142, 0.625, 0.1317], ["As", 0.3858, 0.875, 0.1317], ["As", 0.6142, 0.125, 0.1317], ["As", 0.8858, 0.375, 0.1317], ["As", 0.6142, 0.625, 0.1317], ["As", 0.8858, 0.875, 0.1317], ["Al", 0.001, 0.9984, 0.0892], ["In", 0.2474, 0.2526, 0.0869], ["Al", 0.0095, 0.4941, 0.088], ["In", 0.2554, 0.7487, 0.0837], ["Al", 0.4917, 0.0019, 0.0878], ["In", 0.7453, 0.2556, 0.0885], ["Al", 0.4988, 0.5053, 0.0875], ["In", 0.7475, 0.756, 0.0858], ["As", 0.1165, 0.3764, 0.0386], ["As", 0.3801, 0.1264, 0.0426], ["As", 0.115, 0.8832, 0.0405], ["As", 0.3994, 0.6284, 0.037], ["As", 0.6083, 0.3783, 0.0455], ["As", 0.8824, 0.123, 0.051], ["As", 0.6065, 0.8849, 0.0442], ["As", 0.9005, 0.6239, 0.0467], ["Al", 0.9773, 0.2456, 0.0035], ["In", 0.2135, 0.0425, 0.9967], ["Al", 0.9656, 0.7829, 0.0041], ["In", 0.2884, 0.4695, 0.9979], ["Al", 0.5057, 0.2385, 0.9958], ["In", 0.74, 0.0213, 0.0016], ["Al", 0.554, 0.7327, 0.9958], ["In", 0.7629, 0.4941, 0.0082], ["O", 0.7954, 0.2254, 0.8108], ["O", 0.5349, 0.8005, 0.5293], ["Al", 0.316, 0.3698, 0.771], ["O", 0.4879, 0.701, 0.5997], ["Al", 0.0271, 0.5944, 0.5976], ["O", 0.303, 0.5685, 0.8696], ["O", 0.2674, 0.4317, 0.9335], ["Al", 0.577, 0.8107, 0.5813], ["Si", 0.5967, 0.5489, 0.6904], ["Al", 0.3881, 0.966, 0.7202], ["O", 0.0663, 0.9283, 0.643], ["O", 0.2589, 0.565, 0.6961], ["O", 0.8092, 0.7749, 0.6729], ["Si", 0.8101, 0.6708, 0.7049], ["O", 0.3522, 0.627, 0.5346], ["O", 0.8639, 0.9853, 0.7753], ["Si", 0.9237, 0.3599, 0.5979], ["Si", 0.373, 0.7798, 0.7864], ["O", 0.5177, 0.9872, 0.9083], ["Al", 0.7568, 0.2404, 0.9576], ["O", 0.8714, 0.5848, 0.8756], ["Si", 0.2162, 0.4822, 0.8907], ["O", 0.9439, 0.3432, 0.7711], ["O", 0.417, 0.072, 0.6034], ["O", 0.3379, 0.5173, 0.7699], ["O", 0.2977, 0.2706, 0.5962], ["Al", 0.7144, 0.9842, 0.7792], ["Si", 0.6284, 0.0541, 0.6911], ["O", 0.6042, 0.2829, 0.8469], ["Si", 0.8981, 0.2685, 0.6856], ["Si", 0.76, 0.549, 0.8481], ["O", 0.8988, 0.1024, 0.5563], ["O", 0.7129, 0.657, 0.8251], ["Si", 0.4062, 0.352, 0.5793], ["Al", 0.9976, 0.6462, 0.7711], ["O", 0.9651, 0.3311, 0.848], ["O", 0.5259, 0.2771, 0.4887], ["Al", 0.9937, 0.9091, 0.7759], ["O", 0.472, 0.5874, 0.7041], ["O", 0.4056, 0.4739, 0.6008], ["Si", 0.2032, 0.8931, 0.5262], ["O", 0.5821, 0.1905, 0.7013], ["O", 0.8671, 0.5635, 0.6821], ["O", 0.8371, 0.3165, 0.563], ["Si", 0.3562, 0.5872, 0.7296], ["O", 0.861, 0.3273, 0.983], ["O", 0.4378, 0.181, 0.9528], ["O", 0.7241, 0.0224, 0.726], ["Al", 0.0221, 0.8148, 0.9172], ["O", 0.292, 0.9921, 0.9377], ["O", 0.1746, 0.1537, 0.8403], ["O", 0.8816, 0.7007, 0.7451], ["O", 0.0049, 0.361, 0.6992], ["Si", 0.6523, 0.3045, 0.7209], ["O", 0.6148, 0.0964, 0.7977], ["O", 0.1889, 0.1066, 0.6134], ["O", 0.1269, 0.1469, 0.4433], ["Al", 0.4644, 0.0439, 0.7922], ["Si", 0.8764, 0.3394, 0.8131], ["O", 0.5516, 0.6174, 0.4676], ["Al", 0.0113, 0.0469, 0.5298], ["O", 0.3052, 0.2286, 0.4799], ["Si", 0.6578, 0.2304, 0.8077], ["Al", 0.9719, 0.0886, 0.9342], ["O", 0.6886, 0.6684, 0.9821], ["O", 0.346, 0.7905, 0.8982], ["O", 0.933, 0.1422, 0.6969], ["O", 0.4159, 0.9059, 0.7726], ["O", 0.5817, 0.7865, 0.8798], ["O", 0.9627, 0.7318, 0.6025], ["O", 0.1887, 0.9209, 0.8735], ["O", 0.131, 0.7436, 0.6873], ["O", 0.6135, 0.0815, 0.448], ["O", 0.2647, 0.673, 0.6237], ["Si", 0.3175, 0.1421, 0.6239], ["O", 0.0598, 0.1407, 0.9747], ["Si", 0.6131, 0.3664, 0.8868], ["Al", 0.0881, 0.2675, 0.8624], ["Si", 0.5718, 0.8647, 0.919], ["O", 0.091, 0.5454, 0.8946], ["O", 0.7431, 0.2011, 0.5037], ["Al", 0.7796, 0.7788, 0.9629], ["Al", 0.3649, 0.6159, 0.5913], ["O", 0.9184, 0.4952, 0.5995], ["O", 0.7847, 0.2923, 0.7112], ["Al", 0.4504, 0.9256, 0.5171], ["O", 0.7078, 0.0595, 0.6531], ["Al", 0.1275, 0.825, 0.8323], ["O", 0.3259, 0.9012, 0.5461], ["Al", 0.1521, 0.2192, 0.5824], ["Al", 0.6097, 0.6019, 0.5975], ["O", 0.044, 0.5301, 0.7379], ["O", 0.0814, 0.9209, 0.5539], ["O", 0.6634, 0.4911, 0.8753], ["Si", 0.7977, 0.1926, 0.5491], ["Al", 0.0075, 0.8804, 0.6013], ["Al", 0.3859, 0.3184, 0.9306], ["O", 0.2567, 0.9387, 0.7039], ["Si", 0.3135, 0.1863, 0.8424], ["O", 0.9217, 0.4055, 0.4677], ["O", 0.3846, 0.4222, 0.4569], ["O", 0.6817, 0.6306, 0.7158], ["O", 0.5199, 0.9736, 0.6941], ["O", 0.0108, 0.9379, 0.7244], ["Al", 0.5994, 0.1506, 0.4924], ["O", 0.3464, 0.7208, 0.745], ["O", 0.1874, 0.7696, 0.5032], ["O", 0.1358, 0.5774, 0.4711], ["Al", 0.1964, 0.1326, 0.4897], ["Si", 0.0032, 0.604, 0.8633], ["O", 0.2682, 0.7731, 0.8197], ["Al", 0.201, 0.6234, 0.5195], ["O", 0.5905, 0.5635, 0.5482], ["O", 0.8795, 0.3004, 0.6398], ["O", 0.0517, 0.3185, 0.5912], ["Al", 0.4087, 0.079, 0.9177], ["O", 0.6063, 0.4162, 0.702], ["Si", 0.2517, 0.8738, 0.9148], ["Al", 0.0888, 0.0352, 0.8651], ["Al", 0.5378, 0.1137, 0.5777], ["Al", 0.5048, 0.6492, 0.5196], ["Si", 0.0513, 0.3903, 0.7475], ["Al", 0.6132, 0.7627, 0.8303], ["O", 0.1687, 0.3454, 0.7612], ["O", 0.0595, 0.7773, 0.7858], ["O", 0.0373, 0.7449, 0.869], ["O", 0.6265, 0.5498, 0.644], ["O", 0.4263, 0.9213, 0.4662], ["O", 0.8525, 0.9138, 0.6033], ["Si", 0.1964, 0.6461, 0.6638], ["Si", 0.401, 0.3258, 0.4914], ["O", 0.9639, 0.016, 0.483], ["O", 0.5021, 0.802, 0.955], ["O", 0.9936, 0.959, 0.9082], ["O", 0.6415, 0.8756, 0.7991], ["Al", 0.4201, 0.2078, 0.7107], ["O", 0.3484, 0.1689, 0.6689], ["O", 0.3959, 0.3344, 0.7302], ["O", 0.7001, 0.3102, 0.9179], ["O", 0.8346, 0.1128, 0.9507], ["O", 0.1972, 0.9865, 0.4915], ["O", 0.3848, 0.0704, 0.8335], ["O", 0.5229, 0.0613, 0.5267], ["O", 0.6064, 0.9507, 0.5911], ["O", 0.054, 0.9591, 0.8209], ["O", 0.1209, 0.1588, 0.534], ["O", 0.3483, 0.2842, 0.8124], ["O", 0.7983, 0.4513, 0.816], ["Al", 0.1244, 0.8934, 0.6881], ["O", 0.4638, 0.72, 0.8181], ["O", 0.9301, 0.7451, 0.951], ["O", 0.8408, 0.8633, 0.0019], ["Al", 0.3592, 0.6983, 0.8589], ["O", 0.4118, 0.0982, 0.7467], ["O", 0.7027, 0.8797, 0.937], ["Al", 0.9999, 0.5141, 0.6854], ["O", 0.1541, 0.8139, 0.9412], ["O", 0.3414, 0.1991, 0.8909], ["O", 0.0898, 0.5604, 0.6471], ["O", 0.7012, 0.7286, 0.5949], ["Al", 0.8229, 0.7701, 0.6214], ["O", 0.0338, 0.1568, 0.8927], ["O", 0.698, 0.135, 0.577], ["O", 0.5126, 0.2669, 0.5798], ["O", 0.6469, 0.1826, 0.9878], ["O", 0.4877, 0.3838, 0.9024], ["Al", 0.7374, 0.0098, 0.6057], ["O", 0.0176, 0.5764, 0.8168], ["O", 0.1228, 0.5877, 0.5595], ["O", 0.3635, 0.3772, 0.5335], ["O", 0.4188, 0.3607, 0.9826], ["O", 0.1919, 0.3676, 0.8665], ["Al", 0.8847, 0.0241, 0.7216], ["O", 0.6264, 0.3002, 0.7679]]}, "structure_after_r2scan": {"lattice_angstrom": [[11.771, 0.0, 0.0], [0.0, 11.771, 0.0], [0.0, 0.0, 33.523]], "sites_fractional": [["Al", 0.0151, 0.0388, 0.4383], ["In", 0.2472, 0.2501, 0.4181], ["Al", 0.0187, 0.492, 0.4498], ["In", 0.2079, 0.7318, 0.4408], ["Al", 0.5018, 0.9863, 0.4336], ["In", 0.7968, 0.2902, 0.4487], ["Al", 0.4836, 0.5067, 0.4375], ["In", 0.6897, 0.6952, 0.4354], ["As", 0.1054, 0.3904, 0.3914], ["As", 0.3944, 0.1184, 0.3885], ["As", 0.0998, 0.878, 0.3971], ["As", 0.3708, 0.6362, 0.3959], ["As", 0.6223, 0.378, 0.4022], ["As", 0.8785, 0.1399, 0.3963], ["As", 0.6129, 0.8588, 0.3912], ["As", 0.8875, 0.6226, 0.4042], ["Al", 0.9971, 0.251, 0.3507], ["In", 0.2452, 0.993, 0.3511], ["Al", 0.9919, 0.749, 0.353], ["In", 0.2518, 0.504, 0.3497], ["Al", 0.5094, 0.255, 0.3519], ["In", 0.7516, 0.0017, 0.3533], ["Al", 0.4919, 0.7451, 0.3492], ["In", 0.7526, 0.4992, 0.3538], ["As", 0.1142, 0.125, 0.3072], ["As", 0.3858, 0.375, 0.3072], ["As", 0.1142, 0.625, 0.3072], ["As", 0.3858, 0.875, 0.3072], ["As", 0.6142, 0.125, 0.3072], ["As", 0.8858, 0.375, 0.3072], ["As", 0.6142, 0.625, 0.3072], ["As", 0.8858, 0.875, 0.3072], ["Al", 0.0, 0.0, 0.2634], ["In", 0.25, 0.25, 0.2634], ["Al", 0.0, 0.5, 0.2634], ["In", 0.25, 0.75, 0.2634], ["Al", 0.5, 0.0, 0.2634], ["In", 0.75, 0.25, 0.2634], ["Al", 0.5, 0.5, 0.2634], ["In", 0.75, 0.75, 0.2634], ["As", 0.1142, 0.375, 0.2195], ["As", 0.3858, 0.125, 0.2195], ["As", 0.1142, 0.875, 0.2195], ["As", 0.3858, 0.625, 0.2195], ["As", 0.6142, 0.375, 0.2195], ["As", 0.8858, 0.125, 0.2195], ["As", 0.6142, 0.875, 0.2195], ["As", 0.8858, 0.625, 0.2195], ["Al", 0.0, 0.25, 0.1756], ["In", 0.25, 0.0, 0.1756], ["Al", 0.0, 0.75, 0.1756], ["In", 0.25, 0.5, 0.1756], ["Al", 0.5, 0.25, 0.1756], ["In", 0.75, 0.0, 0.1756], ["Al", 0.5, 0.75, 0.1756], ["In", 0.75, 0.5, 0.1756], ["As", 0.1142, 0.125, 0.1317], ["As", 0.3858, 0.375, 0.1317], ["As", 0.1142, 0.625, 0.1317], ["As", 0.3858, 0.875, 0.1317], ["As", 0.6142, 0.125, 0.1317], ["As", 0.8858, 0.375, 0.1317], ["As", 0.6142, 0.625, 0.1317], ["As", 0.8858, 0.875, 0.1317], ["Al", 0.0022, 0.9967, 0.0886], ["In", 0.2496, 0.2498, 0.0871], ["Al", 0.0116, 0.4908, 0.0882], ["In", 0.2582, 0.746, 0.084], ["Al", 0.4943, 0.9987, 0.0878], ["In", 0.7482, 0.2523, 0.0886], ["Al", 0.5012, 0.5027, 0.0868], ["In", 0.7499, 0.7533, 0.0863], ["As", 0.1167, 0.3707, 0.0386], ["As", 0.3823, 0.1226, 0.0429], ["As", 0.1186, 0.8791, 0.0407], ["As", 0.4004, 0.6253, 0.0365], ["As", 0.6111, 0.3734, 0.0449], ["As", 0.8799, 0.1169, 0.0501], ["As", 0.6081, 0.8791, 0.0447], ["As", 0.9008, 0.6189, 0.0472], ["Al", 0.979, 0.2383, 0.0034], ["In", 0.2183, 0.0369, 0.9967], ["Al", 0.9693, 0.7764, 0.0056], ["In", 0.2896, 0.4629, 0.9982], ["Al", 0.5083, 0.2323, 0.9958], ["In", 0.7393, 0.0122, 0.9996], ["Al", 0.5559, 0.7282, 0.9961], ["In", 0.7677, 0.4863, 0.0077], ["O", 0.7935, 0.215, 0.8111], ["O", 0.53, 0.7911, 0.5304], ["Al", 0.3176, 0.3581, 0.7711], ["O", 0.4844, 0.69, 0.6008], ["Al", 0.0248, 0.5827, 0.5988], ["O", 0.3008, 0.5573, 0.8712], ["O", 0.2653, 0.4181, 0.9337], ["Al", 0.5725, 0.8001, 0.582], ["Si", 0.5976, 0.5341, 0.6902], ["Al", 0.3849, 0.9545, 0.7219], ["O", 0.0647, 0.9127, 0.644], ["O", 0.2573, 0.5544, 0.6984], ["O", 0.8065, 0.7598, 0.6736], ["Si", 0.8079, 0.656, 0.7056], ["O", 0.3483, 0.6176, 0.5358], ["O", 0.8635, 0.9739, 0.7761], ["Si", 0.9187, 0.3481, 0.5997], ["Si", 0.3769, 0.7676, 0.7878], ["O", 0.5234, 0.983, 0.9083], ["Al", 0.7603, 0.2331, 0.9572], ["O", 0.8718, 0.5744, 0.8752], ["Si", 0.2138, 0.4693, 0.8912], ["O", 0.9484, 0.3265, 0.7724], ["O", 0.4134, 0.0612, 0.6051], ["O", 0.3396, 0.5054, 0.7712], ["O", 0.2938, 0.2596, 0.5978], ["Al", 0.7141, 0.9744, 0.78], ["Si", 0.626, 0.0403, 0.6923], ["O", 0.6024, 0.2714, 0.8476], ["Si", 0.8955, 0.2533, 0.6867], ["Si", 0.7611, 0.5383, 0.8472], ["O", 0.8952, 0.0919, 0.5571], ["O", 0.7134, 0.6468, 0.8247], ["Si", 0.4026, 0.3412, 0.5807], ["Al", 0.9987, 0.6336, 0.771], ["O", 0.9625, 0.3168, 0.8495], ["O", 0.5232, 0.2681, 0.4901], ["Al", 0.9931, 0.8978, 0.7767], ["O", 0.4712, 0.5662, 0.7037], ["O", 0.4013, 0.4632, 0.6022], ["Si", 0.2001, 0.8851, 0.5278], ["O", 0.5802, 0.1764, 0.7029], ["O", 0.8633, 0.5469, 0.6834], ["O", 0.8316, 0.3052, 0.5651], ["Si", 0.3588, 0.5736, 0.7305], ["O", 0.8634, 0.3208, 0.9831], ["O", 0.4397, 0.1726, 0.9531], ["O", 0.7229, 0.0094, 0.7269], ["Al", 0.0282, 0.8029, 0.918], ["O", 0.2966, 0.9822, 0.9369], ["O", 0.1769, 0.1422, 0.8403], ["O", 0.8804, 0.6854, 0.7456], ["O", 0.0025, 0.3459, 0.7], ["Si", 0.6515, 0.2904, 0.7217], ["O", 0.614, 0.0868, 0.7979], ["O", 0.1847, 0.0958, 0.6149], ["O", 0.1229, 0.1405, 0.4452], ["Al", 0.4641, 0.0332, 0.7935], ["Si", 0.877, 0.3268, 0.8136], ["O", 0.5482, 0.6117, 0.4687], ["Al", 0.0079, 0.037, 0.5304], ["O", 0.3021, 0.2217, 0.4811], ["Si", 0.6562, 0.2206, 0.808], ["Al", 0.9765, 0.0788, 0.9347], ["O", 0.691, 0.6653, 0.9826], ["O", 0.3543, 0.7816, 0.8974], ["O", 0.9324, 0.1265, 0.6964], ["O", 0.413, 0.8959, 0.7747], ["O", 0.6042, 0.7846, 0.8821], ["O", 0.9591, 0.7197, 0.6034], ["O", 0.1926, 0.908, 0.8729], ["O", 0.1293, 0.7306, 0.6899], ["O", 0.6096, 0.071, 0.4497], ["O", 0.2637, 0.662, 0.6261], ["Si", 0.3133, 0.1312, 0.6252], ["O", 0.0631, 0.1329, 0.9754], ["Si", 0.6145, 0.3568, 0.8869], ["Al", 0.0883, 0.2551, 0.8621], ["Si", 0.5794, 0.8628, 0.9204], ["O", 0.0884, 0.532, 0.8954], ["O", 0.7391, 0.1919, 0.5051], ["Al", 0.7839, 0.7747, 0.9649], ["Al", 0.361, 0.6051, 0.5923], ["O", 0.9161, 0.4836, 0.6012], ["O", 0.7847, 0.2723, 0.7143], ["Al", 0.4462, 0.9161, 0.5178], ["O", 0.7042, 0.0463, 0.6541], ["Al", 0.1282, 0.8124, 0.8322], ["O", 0.3229, 0.8927, 0.5477], ["Al", 0.148, 0.2079, 0.5837], ["Al", 0.6061, 0.5915, 0.5976], ["O", 0.0424, 0.5156, 0.7383], ["O", 0.0776, 0.9116, 0.5552], ["O", 0.6637, 0.4808, 0.8742], ["Si", 0.7934, 0.1816, 0.5502], ["Al", 0.0034, 0.8688, 0.6023], ["Al", 0.3865, 0.3093, 0.9313], ["O", 0.253, 0.9266, 0.7064], ["Si", 0.3148, 0.1775, 0.8431], ["O", 0.9184, 0.4007, 0.468], ["O", 0.3836, 0.4168, 0.4587], ["O", 0.6791, 0.6168, 0.7167], ["O", 0.5175, 0.96, 0.6963], ["O", 0.0092, 0.925, 0.7253], ["Al", 0.596, 0.1415, 0.4936], ["O", 0.3589, 0.7077, 0.746], ["O", 0.1841, 0.7619, 0.505], ["O", 0.1332, 0.5711, 0.4722], ["Al", 0.1936, 0.1254, 0.4911], ["Si", 0.004, 0.5926, 0.8633], ["O", 0.268, 0.7566, 0.8195], ["Al", 0.1973, 0.6148, 0.5204], ["O", 0.5854, 0.5531, 0.5488], ["O", 0.8721, 0.2904, 0.6416], ["O", 0.0464, 0.305, 0.5939], ["Al", 0.4116, 0.0721, 0.9173], ["O", 0.6127, 0.4011, 0.7005], ["Si", 0.2581, 0.8631, 0.9142], ["Al", 0.0925, 0.023, 0.8656], ["Al", 0.5333, 0.1027, 0.5789], ["Al", 0.5005, 0.6396, 0.5202], ["Si", 0.0522, 0.3763, 0.7477], ["Al", 0.6172, 0.7549, 0.832], ["O", 0.1713, 0.3329, 0.7605], ["O", 0.0584, 0.7655, 0.7863], ["O", 0.0403, 0.7324, 0.8696], ["O", 0.6267, 0.5396, 0.644], ["O", 0.4219, 0.9113, 0.467], ["O", 0.8488, 0.9018, 0.6046], ["Si", 0.1942, 0.634, 0.6657], ["Si", 0.3987, 0.3182, 0.4924], ["O", 0.9609, 0.0054, 0.4836], ["O", 0.5064, 0.7989, 0.9552], ["O", 0.0007, 0.9477, 0.9097], ["O", 0.6399, 0.8671, 0.8001], ["Al", 0.4183, 0.1952, 0.7117], ["O", 0.3438, 0.1564, 0.6705], ["O", 0.3989, 0.3231, 0.7308], ["O", 0.7046, 0.3024, 0.9171], ["O", 0.8393, 0.1064, 0.9504], ["O", 0.1944, 0.9794, 0.4934], ["O", 0.3884, 0.062, 0.8356], ["O", 0.5183, 0.0518, 0.5279], ["O", 0.6018, 0.9396, 0.5925], ["O", 0.0539, 0.9466, 0.8217], ["O", 0.1165, 0.1498, 0.5353], ["O", 0.3499, 0.2743, 0.8128], ["O", 0.8014, 0.4409, 0.8154], ["Al", 0.1222, 0.8803, 0.6893], ["O", 0.4667, 0.7124, 0.8211], ["O", 0.9337, 0.7393, 0.9524], ["O", 0.8452, 0.8565, 0.0044], ["Al", 0.3571, 0.6851, 0.8592], ["O", 0.4091, 0.0869, 0.7482], ["O", 0.7063, 0.8835, 0.9422], ["Al", 0.9964, 0.499, 0.686], ["O", 0.1624, 0.7999, 0.9405], ["O", 0.3411, 0.1926, 0.8916], ["O", 0.0877, 0.549, 0.6487], ["O", 0.6976, 0.7182, 0.595], ["Al", 0.8191, 0.7577, 0.6219], ["O", 0.0388, 0.1446, 0.8931], ["O", 0.6941, 0.1234, 0.5782], ["O", 0.5086, 0.2557, 0.5818], ["O", 0.6492, 0.1766, 0.9873], ["O", 0.4909, 0.375, 0.9041], ["Al", 0.7333, 0.9977, 0.6065], ["O", 0.0206, 0.5646, 0.8169], ["O", 0.1219, 0.5778, 0.5611], ["O", 0.361, 0.3667, 0.535], ["O", 0.4184, 0.3529, 0.9832], ["O", 0.1902, 0.357, 0.8658], ["Al", 0.8834, 0.0102, 0.722], ["O", 0.6236, 0.2917, 0.7687]]}, "definitions": "The barrier for holes is the channel's valence edge less the insulator's, and that for electrons is the insulator's conduction edge less the channel's. By our own rule, the glass's valence edge passes over one filled level for every 20 anions, which in oxides usually puts it 0.2 to 0.7 eV under the highest, and with nitrogen can put it further. Its conduction edge passes over up to as many empty levels that are spread over fewer than ten atoms.", "run_times": ["r²SCAN and HSE06 on the channel's crystal in our DFT code (8 atoms): 322 s on 16 vCPUs (Intel Xeon).", "melt, quench and vibrations of the glass with PET-MAD, 6 runs (116 atoms): 2,317 to 2,415 s each on 4 vCPUs (AMD EPYC).", "r²SCAN relaxation of the glass in our DFT code, 6 runs (116 atoms): 118 to 211 s each on 16 vCPUs (AMD EPYC, Intel Xeon).", "levels of the glass in our DFT code, once with HSE06 and twice with dielectric-dependent PBE0, 6 runs (116 atoms): 167 to 314 s each on 16 vCPUs (AMD EPYC, Intel Xeon).", "melt and quench of the insulator on the channel with PET-MAD, 10 runs (262 atoms): 750 to 1,568 s each on 16 vCPUs (AMD EPYC, Intel Xeon).", "r²SCAN relaxation of the stack in our DFT code, 10 runs (262 atoms): 195 to 377 s each on 16 vCPUs (AMD EPYC, Intel Xeon)."]}